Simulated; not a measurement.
{"formula": "RuAlSi", "space_group": "P-1", "property": "electric field gradients and quadrupole couplings", "method": {"name": "r²SCAN", "program": "dft", "known_error": "In our tests on 74 crystals, 83 quadrupole couplings of various elements lay typically 10% from the measured ones, and within 25% four times in five, though small ones can be far off."}, "notes": ["The gradients are for atoms at rest. Vzz is the tensor's principal value of largest size. A coupling is the size of eQVzz/h, for the isotope's tabulated quadrupole moment Q (Stone, IAEA, INDC(NDS)-0833, 2021)."], "caution": "Some of these results are doubtful; see the notes after them.", "structure": {"cell": {"a": 4.481, "b": 4.5, "c": 4.554, "alpha": 94.29, "beta": 94.62, "gamma": 119.48}, "sites": [["Ru", "2i", 0.2228, 0.2159, 0.2737], ["Al", "2i", 0.1148, 0.4443, 0.7608], ["Si", "2i", 0.4322, 0.1142, 0.7583]], "relaxed_in": "r²SCAN", "starting_structure": "a calculated one from the Alexandria database"}, "values": {"sites": {"Ru": {"Vzz_1e21_V_per_m2": 5.09, "asymmetry": 0.29, "isotope": "101Ru", "quadrupole_coupling_size_MHz": 56.6, "highest_NQR_line_MHz": 16.7}, "Al": {"Vzz_1e21_V_per_m2": 1.62, "asymmetry": 0.87, "Vzz_axis": "at 77° to its shortest bond (to Si)", "isotope": "27Al", "quadrupole_coupling_size_MHz": 5.76, "highest_NQR_line_MHz": 1.56}, "Si": {"Vzz_1e21_V_per_m2": 2.35, "asymmetry": 0.97}}}, "ground_state": {"method": "r²SCAN", "program": "dft", "energy_above_hull_meV_per_atom": 101, "magnetic_order": "none"}, "notes_on_the_results": {"notes": ["By Löwdin's projections, Al's p orbital along the axis of Vzz holds 0.68 electrons, and the two across it 0.77 each on average. These counts move charge from anions to cations, so they compare only between sites with like neighbours, and to about 0.03 electron. In our tests an imbalance of under 0.2 electron followed the gradient poorly.", "At Ru and Si, a coarser mesh of k-points may change the gradient by up to a quarter, or by 0.04 × 10²¹ V/m² where it is small.", "Where the asymmetry is near 1, Vzz's sign and axis say little."]}, "run_times": {"this_property": ["r²SCAN single point with electric field gradients, 2 runs (6 atoms): 14 s (2,688 k-points) and 20 s (5,400 k-points) on 16 vCPUs (AMD EPYC).", "r²SCAN single point (6 atoms, 11×11×11 k-mesh): 10 s on 16 vCPUs (AMD EPYC).", "Together these used 12 vCPU-minutes."]}}